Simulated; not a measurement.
{"formula": "Ru2VGa", "space_group": "Fm-3m", "property": "Bader charges", "method": {"name": "r²SCAN, with Bader's analysis of the density", "program": "our DFT code", "known_error": "In our tests on over 100 crystals, our DFT code's and VASP's mean charges of an element differed by 0.01 e in the median, and by about 0.3 e at most, in perchlorates, where our DFT code's match a calculation with all the electrons."}, "notes": ["A Bader charge is not an oxidation state: in a salt it's usually smaller, and in an alloy it also counts how the atoms share the space.", "Our own script averages the atoms' charges, and gives any maximum of the density on a bond between two like atoms of a non-metal or metalloid to those atoms.", "Electrons between the atoms, as in an electride, count as an atom's unless the density has a maximum there."], "structure": {"cell": {"a": 5.973}, "sites": [["Ru", "8c", 0.25, 0.25, 0.25], ["V", "4a", 0, 0, 0], ["Ga", "4b", 0.5, 0.5, 0.5]], "relaxed_in": "r²SCAN", "starting_structure": "a calculated one from the Materials Cloud three-dimensional crystals database, as copied in the data set Massive Atomic Diversity"}, "values": {"mean_charges_e": {"Ru": -0.8, "V": 1.22, "Ga": 0.38}, "mean_basin_volumes_Å3": {"Ru": 16.6, "V": 9.1, "Ga": 11.1}}, "ground_state": {"method": "r²SCAN", "program": "our DFT code", "energy_above_hull_meV_per_atom": 0, "magnetic_order": "none"}, "run_times": {"this_property": ["Our DFT code, r²SCAN single point with Bader charges (4 atoms, 16×16×16 k-mesh): 7 s on 4 vCPUs (AMD EPYC)."]}}